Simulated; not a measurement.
{"material": "GaN with Ca on 16.7% of the cation sites and Ti on 16.7% of the cation sites, as a (0001) film at 0% biaxial strain", "wanted": "its permittivity, stiffness and piezoelectric constants", "series": ["GaN with 8 X on cation sites and 8 Ti on cation sites, in a cell of 48 formula units, as a film at 0% strain: the element X changes", "GaN with n Ca on cation sites and n Ti on cation sites, in a cell of 48 formula units, as a film at 0% strain: the number n changes", "GaN with 8 Ca on cation sites and 8 X on cation sites, in a cell of 48 formula units, as a film at 0% strain: the element X changes", "GaN with 8 Ca on cation sites and 8 Ti on cation sites, in a cell of 48 formula units, as a film: the strain changes"], "method": "Plane-wave PAW DFT in our DFT code, at 0 K, in a neutral periodic cell of 48 formula units, Ga32Ca8Ti8N48, with a smooth cutoff centred at 570 eV (510 in HSE06). Structures were searched with the learned potential PET-MAD, and relaxed on the forces of r²SCAN+rVV10. The cations are in one fixed quasi-random arrangement. The film is a bulk cell with no surfaces, whose plane is held at this strain from the same composition's stress-free wurtzite phase (positive is tensile). Its height is free. Values in r²SCAN, PBEsol and LDA are each relaxed again in that functional, on its own lattice. Gaps are between the last filled and the first empty level on four k-points that include Γ, after a search for lower electronic states, and HSE06's are on the r²SCAN+rVV10 structures. Optical permittivities and Born charges are by perturbation theory, on k-points that our DFT code refines. The ions' harmonic response, the stiffness and the Berry phases are by finite differences on a shifted 2×2×2 k-mesh.", "definitions": "Permittivities are relative and at fixed strain, stiffnesses are at fixed field, and piezoelectric constants are the proper ones. All are those of one domain, with no part from moving walls, hopping defects or a change of phase. Axis 3 is c, from a cation to the anion that it bonds along c, and the tensors are averaged about it. d33f = e33/C33 and e31f = e31 − e33·C13/C33 are a clamped film's, kt² = e33²/(e33² + ε₀·ε33·C33), and the sound speed is the longitudinal one at open circuit. Stiffnesses are the slopes of the stress in the strained state, and C13 is that of σ3. The effective polar frequency is that at which one vibration with all the Born charges' strength would give the ions' part of the permittivity. The shifts are means along axis 3, for a field or a strain along it, and linearity is tested only there. Coordinations are Hoppe's effective ones.", "known_errors": ["Mean errors of r²SCAN+rVV10 against measurements at room temperature, with marks that were set beforehand: undoped wurtzites' stiffness, 5% on 15 values (mark 10%); undoped wurtzites' piezoelectric constants, 17% on 6 values (mark 20%); undoped wurtzites' static permittivity, 8% on 5 values (mark 15%); d33 in wurtzite alloys other than AlScN, 57% on 4 values (mark 30%), which misses; their gain in d33, 37% on 6 changes with doping (mark 50%); wurtzites' optical permittivity, 12% on 11 values (mark 10%) and 37% on 5 changes with doping (mark 50%), which misses.", "For GaN alone, the sizes were off by these amounts: static permittivity +0 to +1% (2 values); stiffness −2 to +5% (5 values); optical permittivity +1% (1 value).", "Most alloys' measured values are films' or resonators', and laboratories differ by up to about half, so that error may not all be the method's. Strained films, GaN's piezoelectric constants and hosts other than AlN, GaN and ZnO weren't checked against measurements.", "Against denser k-meshes, in three alloys, the semilocal permittivities, stiffnesses and e33 moved by 0.2% at most, and the shears' e by under 2%.", "In 8 polar cells VASP, along our DFT code's patterns of shifts, differed on average by 12.6% in the ions' part of ε33, 1.2% in e33 and 0.3% in C33.", "In 12 nitride alloys, the standard deviation between two or three quasi-random arrangements was 0 to 8% in e33, 1 to 12% in d33f and 0 to 5% in ε33."], "phases": {"wurtzite": {"static_permittivity_33": {"r²SCAN+rVV10": 13.84, "r²SCAN": 14.1, "PBEsol": 14.77, "LDA": 14.23}, "static_permittivity_11": {"r²SCAN+rVV10": 11.67, "r²SCAN": 11.76, "PBEsol": 12.42, "LDA": 12.06}, "optical_permittivity_33": {"r²SCAN+rVV10": 6.17, "r²SCAN": 6.14, "PBEsol": 6.78, "LDA": 6.69}, "optical_permittivity_11": {"r²SCAN+rVV10": 6.03, "r²SCAN": 6.01, "PBEsol": 6.6, "LDA": 6.51}, "e33_C_per_m2": {"r²SCAN+rVV10": 1.16, "r²SCAN": 1.05, "PBEsol": 1.15, "LDA": 1.28}, "e31_C_per_m2": {"r²SCAN+rVV10": -0.47, "r²SCAN": -0.45, "PBEsol": -0.47, "LDA": -0.5}, "e15_C_per_m2": {"r²SCAN+rVV10": -0.27, "r²SCAN": -0.25, "PBEsol": -0.27, "LDA": -0.3}, "d33f_pm_per_V": {"r²SCAN+rVV10": 4.81, "r²SCAN": 4.37, "PBEsol": 5.06, "LDA": 5.3}, "e31f_C_per_m2": {"r²SCAN+rVV10": -1.0, "r²SCAN": -0.92, "PBEsol": -1.0, "LDA": -1.11}, "thickness_coupling_kt2_percent": {"r²SCAN+rVV10": 4.4, "r²SCAN": 3.5, "PBEsol": 4.3, "LDA": 5.1}, "C33_GPa": {"r²SCAN+rVV10": 242, "r²SCAN": 240, "PBEsol": 228, "LDA": 241}, "C11_GPa": {"r²SCAN+rVV10": 262, "r²SCAN": 260, "PBEsol": 249, "LDA": 265}, "C12_GPa": {"r²SCAN+rVV10": 129, "r²SCAN": 125, "PBEsol": 123, "LDA": 133}, "C13_GPa": {"r²SCAN+rVV10": 110, "r²SCAN": 106, "PBEsol": 106, "LDA": 115}, "C44_GPa": {"r²SCAN+rVV10": 68, "r²SCAN": 69, "PBEsol": 64, "LDA": 67}, "sound_speed_along_c_km_per_s": {"r²SCAN+rVV10": 7.08, "r²SCAN": 7.05, "PBEsol": 6.87, "LDA": 7.0}, "gap_eV": {"r²SCAN+rVV10": 1.74, "r²SCAN": 1.75, "PBEsol": 1.47, "LDA": 1.43, "HSE06": 2.61}, "lattice_constants_A": {"r²SCAN+rVV10": [3.3, 5.244], "r²SCAN": [3.307, 5.259], "PBEsol": [3.3, 5.246], "LDA": [3.27, 5.194]}, "what_explains_them_in_r²SCAN+rVV10": {"c_over_a": 1.589, "mean_u": 0.3836, "least_and_most_buckling_of_a_column_A": [0.26, 0.74], "volume_per_cation_site_A3": 24.72, "density_g_per_cm3": 5.048, "by_element": {"Ga": {"coordination": 3.9, "bond_A": 1.955, "bader_charge_e": 1.64, "born_charge_11_33_e": [2.76, 2.84], "shift_against_N_pm_per_MV_per_cm": 0.33, "shift_against_N_pm_per_percent_of_strain": 0.73}, "Ca": {"coordination": 4.0, "bond_A": 2.278, "bader_charge_e": 1.45, "born_charge_11_33_e": [2.23, 2.35], "shift_against_N_pm_per_MV_per_cm": 0.44, "shift_against_N_pm_per_percent_of_strain": 2.48}, "Ti": {"coordination": 3.9, "bond_A": 1.926, "bader_charge_e": 2.02, "born_charge_11_33_e": [3.47, 3.71], "shift_against_N_pm_per_MV_per_cm": 0.32, "shift_against_N_pm_per_percent_of_strain": 1.37}, "N": {"coordination": 3.5, "bond_A": 1.962, "bader_charge_e": -1.67, "born_charge_11_33_e": [-2.79, -2.9]}}, "mean_stress_in_the_plane_GPa": 0.0, "effective_polar_frequency_11_33_per_cm": [506, 450], "ions'_part_of_the_permittivity_33": {"linear": 7.67, "between fields of ±1 MV/cm": 7.68}, "with_the_ions_clamped": {"e33_C_per_m2": -0.89, "C33_GPa": 363}, "ions'_part_of_e33_C_per_m2": {"linear": 2.05, "between strains of ±0.5%": 2.05}}}}, "changes": {"from": "GaN with Ca on 16.7% of the cation sites and Ti on 16.7% of the cation sites, stress-free", "the wurtzite phase's static permittivity along c": {"r²SCAN+rVV10": 0.0, "r²SCAN": 0.0, "PBEsol": 0.0, "LDA": 0.0, "methods_agree_on_the_sign": "too close to tell"}, "the wurtzite phase's e33, in C/m²": {"r²SCAN+rVV10": 0.0, "r²SCAN": 0.0, "PBEsol": 0.0, "LDA": 0.01, "methods_agree_on_the_sign": "too close to tell"}, "the wurtzite phase's d33 with its plane clamped, in pm/V": {"r²SCAN+rVV10": 0.0, "r²SCAN": 0.01, "PBEsol": -0.01, "LDA": 0.01, "methods_agree_on_the_sign": "too close to tell"}, "the wurtzite phase's thickness coupling kt², in %": {"r²SCAN+rVV10": 0.0, "r²SCAN": 0.0, "PBEsol": 0.0, "LDA": 0.0, "methods_agree_on_the_sign": "too close to tell"}, "the wurtzite phase's C33, in GPa": {"r²SCAN+rVV10": 0, "r²SCAN": 0, "PBEsol": 0, "LDA": 0, "methods_agree_on_the_sign": "too close to tell"}}, "r²SCAN+rVV10_structure_of_the_wurtzite_phase": {"cell_A": [[9.899, 0.0, 0.0], [0.0, 11.43, 0.0], [0.0, 0.0, 10.488]], "fractional_positions": {"Ga": "0.9968 0.0029 0.9988; 0.1707 0.2447 0.0022; 0.0029 0.1579 0.2497; 0.9953 0.0031 0.5027; 0.1629 0.2572 0.5037; 0.9990 0.1708 0.7491; 0.1615 0.4190 0.7447; 0.9851 0.6685 0.2579; 0.1591 0.9187 0.2529; 0.9969 0.4984 0.5076; 0.9934 0.6657 0.7413; 0.1562 0.9134 0.7484; 0.3319 0.1625 0.2579; 0.5059 0.4123 0.2602; 0.5062 0.2521 0.4996; 0.3327 0.5002 0.0150; 0.5048 0.7376 0.0010; 0.5098 0.9198 0.2593; 0.5149 0.7511 0.4985; 0.5097 0.9040 0.7480; 0.8389 0.2504 0.9954; 0.6695 0.1628 0.2561; 0.6710 0.0005 0.5052; 0.8363 0.2454 0.5007; 0.6713 0.1719 0.7432; 0.8365 0.4144 0.7446; 0.6648 0.4938 0.0019; 0.8296 0.9208 0.2597; 0.6757 0.4989 0.5002; 0.8316 0.7552 0.5078; 0.6735 0.6637 0.7450; 0.8390 0.9262 0.7478", "Ca": "0.1650 0.4082 0.2419; 0.3317 0.9913 0.9942; 0.3332 0.9951 0.4893; 0.3344 0.1612 0.7382; 0.5060 0.4238 0.7509; 0.3314 0.6913 0.7589; 0.6616 0.0108 0.9879; 0.8254 0.7550 0.9843", "Ti": "0.9977 0.4975 0.9935; 0.1560 0.7434 0.0119; 0.1534 0.7483 0.4916; 0.5026 0.2586 0.0098; 0.3377 0.6705 0.2419; 0.3283 0.5029 0.4985; 0.8323 0.4127 0.2469; 0.6699 0.6652 0.2539", "N": "0.9947 0.9953 0.1891; 0.1664 0.2206 0.1830; 0.0013 0.1668 0.4370; 0.1635 0.4264 0.4547; 0.0041 0.0084 0.6866; 0.1445 0.2633 0.6861; 0.0054 0.1700 0.9384; 0.1667 0.4174 0.9548; 0.9729 0.5110 0.1778; 0.1550 0.7453 0.2011; 0.9885 0.6606 0.4429; 0.1340 0.9010 0.4343; 0.9975 0.5017 0.6940; 0.1349 0.7579 0.6671; 0.0187 0.6493 0.9295; 0.1405 0.8912 0.9394; 0.3347 0.9919 0.2242; 0.5037 0.2487 0.2012; 0.3314 0.1941 0.4404; 0.5063 0.4236 0.4462; 0.3319 0.9640 0.7095; 0.5219 0.2458 0.6750; 0.3459 0.1899 0.9546; 0.4932 0.4196 0.9734; 0.3564 0.5120 0.2053; 0.5086 0.7485 0.1972; 0.3331 0.6727 0.4326; 0.5287 0.9050 0.4383; 0.3111 0.5044 0.6722; 0.5282 0.7479 0.6750; 0.3232 0.6664 0.9866; 0.5070 0.8827 0.9288; 0.6698 0.0022 0.2052; 0.8375 0.2506 0.1879; 0.6728 0.1670 0.4399; 0.8395 0.4124 0.4314; 0.6704 0.0031 0.6932; 0.8379 0.2516 0.6869; 0.6666 0.2036 0.9301; 0.8350 0.4181 0.9382; 0.6709 0.4966 0.1958; 0.8238 0.7524 0.2095; 0.6762 0.6624 0.4351; 0.8353 0.9182 0.4477; 0.6979 0.5096 0.6774; 0.8351 0.7555 0.6968; 0.6440 0.6422 0.9294; 0.8494 0.9357 0.9244"}}, "run_times": ["one phase's search with PET-MAD, and its r²SCAN+rVV10 relaxations in our DFT code, 2 runs (96 atoms): 151 to 298 s each on 8 vCPUs (AMD EPYC).", "one phase's r²SCAN+rVV10 relaxations in our DFT code as a clamped film, with starts and steps from PET-MAD (96 atoms): 141 s on 8 vCPUs (AMD EPYC).", "r²SCAN+rVV10 relaxations and responses to fields and strains, for 1 phase, in our DFT code (96 atoms): 130 s on one H100.", "the phases relaxed again in r²SCAN, in our DFT code, with steps from PET-MAD (96 atoms): 53 s on 8 vCPUs (AMD EPYC).", "r²SCAN relaxations and responses to fields and strains, for 1 phase, in our DFT code (96 atoms): 86 s on one H100.", "the phases relaxed again in PBEsol, in our DFT code, with steps from PET-MAD (96 atoms): 45 s on 8 vCPUs (AMD EPYC).", "PBEsol relaxations and responses to fields and strains, for 1 phase, in our DFT code (96 atoms): 72 s on one H100.", "the phases relaxed again in LDA, in our DFT code, with steps from PET-MAD (96 atoms): 47 s on 8 vCPUs (AMD EPYC).", "LDA relaxations and responses to fields and strains, for 1 phase, in our DFT code (96 atoms): 65 s on one H100.", "HSE06 single points in our DFT code, with a search for lower electronic states (96 atoms): 13 s on one H100."]}